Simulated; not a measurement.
{"formula": "Ba2ZnSi2O7", "space_group": "C2/c", "property": "point defect", "of": {"defect": "P on Si's site"}, "method": {"name": "HSE06 supercell at one k-point, with the atoms held where r²SCAN left them after a search in PBEsol, and corrected for its size", "program": "VASP 6.6.1, with our DFT code for the band gap and the permittivities, and pydefect 0.10.1 for the correction"}, "notes": ["Charges from +1 to −1 were calculated, in a supercell of 72 atoms whose images lie 9.6 Å apart. There, at one mean-value k-point, away from Γ, VASP relaxed twelve defect structures with PBEsol, and then, with r²SCAN, the best at each charge that the defect held. A relaxation stops, often at its first step in the second functional, once it is predicted to gain under 4 meV more in the first or 8 meV in the second, and that gain is counted. One that runs out of steps may have up to 50 meV left. The size correction (after Kumagai and Oba) uses a static permittivity of 7.6 to 9.8 by axis.", "Only the nearest neighbours are listed, so longer bonds may be left out.", "The remaining notes are on the crystal's structure and ground state.", "The gap in r²SCAN is typically 20 to 30% too narrow, by our tests."], "caution": "Some of these results are doubtful; see the notes after them.", "values": {"host_band_gap_eV": 5.92, "stable_charges": [1, -1], "transition_levels": [{"charges": "+1/-1", "above_valence_band_eV": 5.18, "below_conduction_band_eV": 0.74}]}, "structure": {"cell": {"a": 8.44, "b": 10.74, "c": 8.448, "beta": 111.07}, "sites": [["Ba", "8f", 0.2263, 0.0424, 0.4738], ["Zn", "4e", 0, 0.7416, 0.25], ["Si", "8f", 0.1141, 0.2816, 0.1371], ["O", "4e", 0, 0.3333, 0.25], ["O", "8f", 0.0286, 0.3525, 0.9555], ["O", "8f", 0.1093, 0.1323, 0.1322], ["O", "8f", 0.199, 0.1573, 0.7649]], "relaxed_in": "r²SCAN", "starting_structure": "a measured one from the Crystallography Open Database"}, "ground_state": {"method": "r²SCAN", "program": "our DFT code", "energy_above_hull_meV_per_atom": 0, "magnetic_order": "none"}, "notes_on_the_results": {"notes": ["VASP then ran HSE06 on four of the defect's structures and on the perfect cell, with the atoms held. Those are the states that were stable in r²SCAN or might become so, and the hybrid hasn't tested any other charge. The valence-band top is the perfect cell's highest level, moved by r²SCAN's step from its k-point to the true top, and the gap of 5.9 eV is HSE06's by our DFT code.", "As the Fermi level rises through the gap, the defect's charge goes from +1 to −1. (+1/−1) lies 5.18 eV above the valence-band top and 0.74 eV below the conduction-band bottom. It takes more than one electron at once (negative U), and there the charge 0 lies 0.66 eV higher by a hydrogen-like estimate.", "Counting from the valence-band top, the study from r²SCAN's energies, in the same gap, has (+1/−1) at 5.08 eV.", "At a charge of +1, it has 4 O at 1.51 to 1.59 Å, where Si had 4 O at 1.60 to 1.68 Å. At a charge of −1, it has 3 O at 1.57 to 1.60 Å, where Si had 4 O at 1.60 to 1.68 Å (of which 1 O is now 3.00 Å away), and lies 1.1 Å off the site.", "HSE06 often makes so wide a gap too narrow, by a few tenths of an eV or, in the widest, by over 2 eV, so levels may lie further from one edge or both than is given, and one just inside the true gap may be missed."], "on_the_method": {"known_error": "Twenty donors' levels were 0.13 eV from measured ones on average, but the eight deeper than 0.1 eV were 0.3 off and the worst 1.2."}}, "run_times": {"this_property": ["Our DFT code, r²SCAN single point (24 atoms, 30 k-points): 13 s on 4 vCPUs (AMD EPYC).", "Our DFT code, HSE06 single point with band energies (24 atoms, 18 k-points, bands at 1 k-point): 77 s on 16 vCPUs (AMD EPYC).", "Our DFT code, r²SCAN single point with band energies (24 atoms, 63 k-points, bands at 4 k-points): 9 s on 16 vCPUs (AMD EPYC).", "Our DFT code, r²SCAN DFPT Γ-point phonons, permittivity and Born charges with their ground state (24 atoms, 30 k-points, further k-points of its own for the field's response): 55 s on 16 vCPUs (Intel Xeon).", "pydefect, finite-size charge corrections, 23 runs: 2 to 5 s each on 4 vCPUs (AMD EPYC), summing to 73 s.", "Its runs, timed or not, include those on the perfect crystal, and the semilocal search for the defect's structures."]}}